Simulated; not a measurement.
{"formula": "Y2AsO", "space_group": "Pmmn", "property": "orbital make-up of the electronic states", "method": {"name": "r²SCAN, with Löwdin's projections of the states", "program": "our DFT code", "known_error": "In our tests on 61 crystals, our DFT code and VASP agreed within 0.05 eV on a centre and 1 point on a share nine times in ten, but another choice of orbitals often changes a share by 10 to 60% of itself, and typically moves a centre by 0.1 eV, or by 0.3 for an early metal's d and 0.7 for a metal's p."}, "notes": ["Our DFT code projects the states on free atoms' orbitals, made orthogonal by Löwdin's method, and our own script averages over energy, so counts and shares are approximate.", "A shell's centre is the mean energy of the middle 80% of its filled states, over all its element's atoms, and its marks are the means around their 10% and 90% points. Its count includes its share of the bonds, so a formally empty shell has one too.", "What a shell has below the lowest energy that is counted, as in the 2s bands of N, O and F, is left out, so its count can be short.", "Energies are from the Fermi level, and states are counted down to −12 eV, or −17 for As 4s. A shell may have gaps between its marks, so its centre is a mean and needn't be a level. Weight in a distant band can pull a mark far out, and the centre too.", "Densities of states are of both spins, and are converged to about 5%, except beside narrow peaks and in dips. Those at the Fermi level are averaged over about 0.1 eV, so beside a steep edge they take in its tail.", "The rest of the states lies in shells that aren't named, such as most elements' outer s, or in no orbital, as between the atoms. Most metals' empty p shells aren't projected on, so their neighbours' counts and shares take in part of that weight.", "The d shell of Y is wide enough to take in part of the neighbours' states, so its weight in the filled states and at the Fermi level can be too high."], "values": {"filled_shells": {"Y 4d": {"electrons_per_atom": 1.8, "centre_eV": -3.43, "lower_mark_eV": -8.1, "upper_mark_eV": -0.2}, "As 4s": {"electrons_per_atom": 1.5, "centre_eV": -11.14, "lower_mark_eV": -11.5, "upper_mark_eV": -10.7}, "As 4p": {"electrons_per_atom": 4.0, "centre_eV": -3.09, "lower_mark_eV": -4.3, "upper_mark_eV": -2.1}, "O 2p": {"electrons_per_atom": 4.9, "centre_eV": -5.67, "lower_mark_eV": -6.5, "upper_mark_eV": -4.5}}, "states_at_the_fermi_level_per_eV_per_atom": 0.33, "mean_states_per_eV_per_atom_in_ranges_from_the_fermi_level": {"−1.5 to 0 eV": 0.18, "−0.3 to 0 eV": 0.54, "0 to 0.3 eV": 0.27, "0 to 1.5 eV": 0.41}, "shares_at_the_fermi_level_percent": {"Y 4d": 86, "As 4p": 4, "O 2p": 1, "the rest": 8}, "states_at_the_fermi_level_per_eV_per_atom_of_its_element": {"Y 4d": 0.58, "As 4s": 0.006, "As 4p": 0.054, "O 2p": 0.016}}, "structure": {"origin_choice": 2, "cell": {"a": 3.858, "b": 4.171, "c": 10.424}, "sites": [["Y", "2a", 0.25, 0.25, 0.106], ["Y", "2b", 0.25, 0.75, 0.4026], ["As", "2a", 0.25, 0.25, 0.8239], ["O", "2a", 0.25, 0.25, 0.4822]], "relaxed_in": "r²SCAN", "starting_structure": "a calculated one from the Alexandria database"}, "ground_state": {"method": "r²SCAN", "program": "our DFT code", "energy_above_hull_meV_per_atom": 44, "magnetic_order": "none"}, "notes_on_the_results": {"notes": ["Within 1.5 eV of the Fermi level the density of states, per eV and atom and averaged over about 0.1 eV, is highest (0.77) at +1.05 eV. It stays above half of that from +0.73 to +1.43 eV. Within 1.5 eV of the Fermi level it is lowest (0.003) at −1.00 eV."]}, "run_times": {"this_property": ["Our DFT code, r²SCAN single point with density of states, 2 runs (8 atoms, 1,904-point k-mesh for the density of states, spin-polarised): 49 s (324 k-points) and 61 s (910 k-points) on 16 vCPUs (AMD EPYC)."]}}